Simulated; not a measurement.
{"series": "infrared bands: dissociative adsorption, as the face changes (reaction: Ge₂H₆(g) → GeH₃* + GeH₃*; crystal: Si; cover of the other sites: H)", "what_changes": "the face", "about": "These values are gathered from the members' own records, and the series may have further members that aren't given here. A pair of members is compared in the methods that have both. The methods disagree on it if two put it in opposite orders, each by more than any stated margin, and it's otherwise too close to tell if one is within that margin. Signs are counted likewise. A percentage is null where the mean size is within the margin. Agreement between methods doesn't show that they're right.", "quantities": [{"quantity": "the harmonic wavenumber of the mean M–H stretch of MH₃, after the step, in cm⁻¹", "methods_and_checks": ["Plane-wave PAW DFT on slabs in VASP 6.6.1, with each method's force constants at its own minimum, for the atoms around the named group alone. In the quantity's name, M stands for an added group's central atom, A for one of the face's own atoms other than C, N, O or a chalcogen, and Hal for a halogen. A mean is over r²SCAN+rVV10's modes of that motion, by our code's assignment, whatever their phase or intensity, so neither it nor a highest mode need be where a member's band peaks. The other methods' modes are matched to those. Anharmonicity, which these values lack, lowers a stretch of H by about 4%, or more if it's hydrogen-bonded. Against 31 measured bands of groups on semiconductors, r²SCAN+rVV10's wavenumbers (with anharmonicity for stretches of H, and otherwise harmonic) are a median 0.6% off, or 12 cm⁻¹, with 12 too high. 30 are within 6%, and the worst is 7% off. Of 23 differences of 20 cm⁻¹ or more between like bands, 23 have the right sign, and their median error is 30%. That passed our marks, which were a median of 2.5%, nine in ten within 6%, four signs in five, and differences to 50%."], "members": [{"member": "(001)-2×1, at the two atoms of one dimer (bare Si and bare Si)", "note": "Here it's the mean Ge–H stretch of GeH₃ on Si.", "r²SCAN+rVV10": 2132.0, "rev-vdW-DF2": 2055.0, "PBEsol": 2073.0}, {"member": "(111), at two neighbouring top atoms (bare Si and bare Si)", "note": "Here it's the mean Ge–H stretch of GeH₃ on Si. Its own record lists a doubt.", "r²SCAN+rVV10": 2135.0, "rev-vdW-DF2": 2058.0, "PBEsol": 2077.0}], "agreement": {"margin": 10.0, "all methods": {"on_each_member's_sign": {"agree": 2, "disagree": 0}, "on_each_pair's_order": {"agree": 0, "disagree": 0, "too_close_to_tell": 1}}, "rev-vdW-DF2 against r²SCAN+rVV10": {"on_each_member's_sign": {"agree": 2, "disagree": 0}, "on_each_pair's_order": {"agree": 0, "disagree": 0, "too_close_to_tell": 1}, "mean_difference": -77.0, "mean_absolute_difference_as_percent_of_the_mean_size": 3.6, "mean_absolute_difference_in_changes_between_members_as_percent_of_their_mean_size": null}, "PBEsol against r²SCAN+rVV10": {"on_each_member's_sign": {"agree": 2, "disagree": 0}, "on_each_pair's_order": {"agree": 0, "disagree": 0, "too_close_to_tell": 1}, "mean_difference": -58.5, "mean_absolute_difference_as_percent_of_the_mean_size": 2.7, "mean_absolute_difference_in_changes_between_members_as_percent_of_their_mean_size": null}}}, {"quantity": "the harmonic wavenumber of the mean umbrella of MH₃, after the step, in cm⁻¹", "methods_and_checks": ["Plane-wave PAW DFT on slabs in VASP 6.6.1, with each method's force constants at its own minimum, for the atoms around the named group alone. In the quantity's name, M stands for an added group's central atom, A for one of the face's own atoms other than C, N, O or a chalcogen, and Hal for a halogen. A mean is over r²SCAN+rVV10's modes of that motion, by our code's assignment, whatever their phase or intensity, so neither it nor a highest mode need be where a member's band peaks. The other methods' modes are matched to those. Anharmonicity, which these values lack, lowers a stretch of H by about 4%, or more if it's hydrogen-bonded. Against 31 measured bands of groups on semiconductors, r²SCAN+rVV10's wavenumbers (with anharmonicity for stretches of H, and otherwise harmonic) are a median 0.6% off, or 12 cm⁻¹, with 12 too high. 30 are within 6%, and the worst is 7% off. Of 23 differences of 20 cm⁻¹ or more between like bands, 23 have the right sign, and their median error is 30%. That passed our marks, which were a median of 2.5%, nine in ten within 6%, four signs in five, and differences to 50%."], "members": [{"member": "(001)-2×1, at the two atoms of one dimer (bare Si and bare Si)", "note": "Here it's the mean umbrella of GeH₃ on Si.", "r²SCAN+rVV10": 773.0, "rev-vdW-DF2": 748.0, "PBEsol": 736.0}, {"member": "(111), at two neighbouring top atoms (bare Si and bare Si)", "note": "Here it's the mean umbrella of GeH₃ on Si. Its own record lists a doubt.", "r²SCAN+rVV10": 771.0, "rev-vdW-DF2": 747.0, "PBEsol": 732.0}], "agreement": {"margin": 10.0, "all methods": {"on_each_member's_sign": {"agree": 2, "disagree": 0}, "on_each_pair's_order": {"agree": 0, "disagree": 0, "too_close_to_tell": 1}}, "rev-vdW-DF2 against r²SCAN+rVV10": {"on_each_member's_sign": {"agree": 2, "disagree": 0}, "on_each_pair's_order": {"agree": 0, "disagree": 0, "too_close_to_tell": 1}, "mean_difference": -24.5, "mean_absolute_difference_as_percent_of_the_mean_size": 3.2, "mean_absolute_difference_in_changes_between_members_as_percent_of_their_mean_size": null}, "PBEsol against r²SCAN+rVV10": {"on_each_member's_sign": {"agree": 2, "disagree": 0}, "on_each_pair's_order": {"agree": 0, "disagree": 0, "too_close_to_tell": 1}, "mean_difference": -38.0, "mean_absolute_difference_as_percent_of_the_mean_size": 4.9, "mean_absolute_difference_in_changes_between_members_as_percent_of_their_mean_size": null}}}]}